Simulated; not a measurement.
{"formula": "Tl3Nd2TbTe6", "space_group": "C2/m", "property": "band gap", "method": {"name": "HSE06, without phonons or spin–orbit coupling, but for the values that name the coupling", "program": "our DFT code", "known_error": "In our tests on six semiconductors with 4f electrons in the core, HSE06's gap was narrower than the measured one, mostly an edge of absorption, by 0.35 eV on average and by up to 0.6."}, "notes": ["Real 4f levels can lie within the gap, and absorb light below it.", "Coordinates of k are in the reciprocal axes of the conventional cell.", "The remaining notes are on the crystal's structure and ground state.", "Nd and Tb are calculated as trivalent, with their 4f electrons held in the core, so those moments and levels are left out. Their PAW files are pslibrary's, regenerated with an added f projector that was set by agreement with VASP.", "The ground state's values with spin–orbit coupling are our DFT code's without it, plus the changes that VASP finds in r²SCAN, since our DFT code can't add it with our PAW files that hold 4f electrons in the core."], "caution": "The crystal's structure or ground state is in some doubt; see the notes after the results.", "values": {"band_gap_eV": 0.93, "gap_type": "indirect", "valence_top_at": "zone-boundary point k = (0, 0, 0.5)", "conduction_bottom_at": "zone-boundary point k = (0.5, 0.5, −0.5)", "least_direct_gap_eV": 1.76, "least_direct_gap_at": "zone-boundary point k = (0, 0, 0.5)", "band_gap_with_spin_orbit_eV": 0.82, "least_direct_gap_with_spin_orbit_eV": 1.57}, "structure": {"cell": {"a": 7.781, "b": 13.475, "c": 8.485, "beta": 107.8}, "sites": [["Tl", "2a", 0, 0, 0], ["Tl", "4g", 0, 0.331, 0], ["Nd", "4h", 0, 0.1663, 0.5], ["Tb", "2d", 0, 0.5, 0.5], ["Te", "4i", 0.2478, 0, 0.7225], ["Te", "8j", 0.2366, 0.3367, 0.7203]], "relaxed_in": "r²SCAN+rVV10", "starting_structure": "a calculated one from the Alexandria database"}, "ground_state": {"method": "r²SCAN+rVV10", "program": "our DFT code", "energy_above_hull_meV_per_atom": 1, "band_gap_eV": 0.71, "band_gap_with_spin_orbit_eV": 0.59, "magnetic_order_without_4f_moments": "none"}, "notes_on_the_results": {"notes": ["The gap with spin–orbit coupling is HSE06's, less the 0.11 eV that the coupling takes from the gap in VASP's r²SCAN on this structure. That is only an estimate, and may be too wide, since VASP's band edges weren't searched for. The least direct gap with it is estimated in the same way. The coupling can't be added in our DFT code, since our PAW files with 4f electrons in the core are only scalar-relativistic.", "The remaining notes are on the crystal's structure and ground state.", "The ground state's band edges weren't searched for again with spin–orbit coupling, so its gap with that may be too wide."]}, "run_times": {"this_property": ["Our DFT code, HSE06 single point with band energies (12 atoms, 36 k-points, bands at 4 k-points): 2.9 min on 32 vCPUs (Intel Xeon)."]}}